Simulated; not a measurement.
{"formula": "Hf4NiZn", "space_group": "P4/mcc", "property": "relaxed structure and formation energy", "method": {"name": "r²SCAN", "program": "dft", "known_error": "On alloys and other crystals with few anions or none in our tests, it missed measured formation enthalpies by 0.05 eV per atom and volumes by 1.5% on average. Its competing phases and elements may have used any of our builds. Put on one zero, their energies agreed within 0.13 meV per atom in nine of ten, but about one magnetic run in fifty ended in another state."}, "notes": ["A learned potential took the relaxation's first steps, and DFT finished it. No distortion of lower symmetry was looked for, except any that an order of spins or orbitals brings, so the crystal may be unstable against one.", "The values with spin–orbit coupling rest on a further run, with no atom moved. All the others leave it out.", "The hull is built from a list of measured and predicted phases of these elements, in the same method. Most of those were relaxed by a learned potential and then loosely by DFT, which in a few left the potential's cell as it was.", "In our tests the cohesive energies of 22 transition metals missed by 0.4 eV per atom on average, and a compound carries its elements' errors in proportion.", "The states at the Fermi level are averaged over about 0.1 eV.", "The formation energy is relative to hcp Hf, ferromagnetic fcc Ni and hcp Zn.", "Our list of phases has no other structure of this formula, so none was compared."], "structure": {"cell": {"a": 6.589, "c": 5.128}, "sites": [["Hf", "8m", 0.1501, 0.3318, 0], ["Ni", "2a", 0, 0, 0.25], ["Zn", "2c", 0.5, 0.5, 0.25]], "relaxed_in": "r²SCAN", "before_relaxation": {"source": "a calculated one from the Alexandria database", "space_group": "P4/mcc", "cell": {"a": 6.641, "c": 5.123}, "sites": [["Hf", "8m", 0.1487, 0.3323, 0], ["Ni", "2a", 0, 0, 0.25], ["Zn", "2c", 0.5, 0.5, 0.25]]}}, "values": {"formation_energy_eV_per_atom": -0.223, "energy_above_hull_meV_per_atom": 45, "cohesive_energy_eV_per_atom": 5.48, "band_gap_eV": 0.0, "states_at_fermi_level_per_eV_per_atom": 1.21, "unenhanced_sommerfeld_coefficient_mJ_per_K2_per_mol_of_atoms": 2.85, "density_g_per_cm3": 12.5, "volume_Å3_per_atom": 18.55, "magnetic_order": "none", "formation_energy_with_spin_orbit_eV_per_atom": -0.228, "band_gap_with_spin_orbit_eV": 0.0, "states_at_fermi_level_with_spin_orbit_per_eV_per_atom": 1.18, "dimensions_of_bonding": 3, "is_polar": false, "nearest_neighbours_Å": {"Ni–Ni": 2.56, "Zn–Zn": 2.56, "Hf–Ni": 2.72}, "neighbours": {"Hf": "2 Ni at 2.72 Å, 2 Zn at 2.86 Å and 11 Hf at 2.97 to 3.62 Å", "Ni": "2 Ni at 2.56 Å and 8 Hf at 2.72 Å", "Zn": "2 Zn at 2.56 Å (180° apart) and 8 Hf at 2.86 Å"}, "lowest_mixture_of_other_formulas": [{"formula": "Hf2Zn", "space_group": "I4/mmm", "share_of_atoms": 0.5, "formation_energy_eV_per_atom": -0.202, "structure_is_from": "the Materials Project"}, {"formula": "HfNi", "space_group": "Cmcm", "share_of_atoms": 0.333, "formation_energy_eV_per_atom": -0.5, "structure_is_from": "the Materials Project"}, {"formula": "Hf", "share_of_atoms": 0.167}], "energy_above_that_mixture_meV_per_atom": 45}, "notes_on_the_results": {"notes": ["No lower state came from starting with parallel or opposed spins."]}, "run_times": {"relaxation_and_ground_state": ["The learned potential PET-OMat, first guess at the structure, which DFT may not use (12 atoms): 8 s on 4 vCPUs (AMD EPYC).", "r²SCAN single point, 14 runs (12 atoms): from 11 s (144 k-points, light settings) to 1.9 min (144 k-points, spin-polarised, light settings) on 4 vCPUs, summing to 10 min.", "r²SCAN single point, 4 runs (spin-polarised, light settings): from 20 s (24 atoms, 72 k-points) to 65 s (12 atoms, 144 k-points) on 16 vCPUs (Intel Xeon), summing to 2.5 min.", "r²SCAN relaxation (12 atoms, 160 k-points, 5 steps): 22 s on 16 vCPUs (Intel Xeon).", "r²SCAN single point with band energies (12 atoms, 200 k-points, bands at 118 k-points): 15 s on 16 vCPUs (Intel Xeon).", "r²SCAN single point with density of states (12 atoms, 108 k-points, 864-point k-mesh for the density of states): 13 s on 16 vCPUs (Intel Xeon).", "r²SCAN+SOC single point with density of states (12 atoms, 108 k-points, 864-point k-mesh for the density of states): 53 s on 16 vCPUs (Intel Xeon).", "Together these used 1.8 vCPU-hours."]}}